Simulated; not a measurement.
{"formula": "Mn3NbO8", "space_group": "Cc", "property": "magnetic ground state among collinear orders", "method": {"name": "r²SCAN+U (U = 1.7 eV on Mn)", "program": "dft", "known_error": "On oxides and halides with a U in our tests, it told rightly whether a magnet has a net moment or is an antiferromagnet in 158 of 184, missed measured ordered moments by 0.3 μB on average, and gave an order to 10 of 11 that really have none. Its competing phases and elements may have used any of our builds. Put on one zero, their energies agreed within 0.13 meV per atom in nine of ten, but about one magnetic run in fifty ended in another state."}, "notes": ["The moments are spins alone, and a site's is that within a sphere whose radius is about 0.4 of its atom's shortest bond.", "A label such as Mn1 counts that element's sites, in the structure's order.", "In our tests on oxides, the gap in r²SCAN with a U missed measured ones by 0.5 eV on average, and was about as often too wide as too narrow."], "caution": "Some of these results are doubtful; see the notes after them.", "values": {"magnetic_order": "antiferromagnetic", "kind_of_order_is_decided_in_this_method": true, "net_moment_μB_per_formula_unit": 0.0, "site_moments_μB": {"Mn1": [3.29, -3.29], "Mn2": [2.58, -2.58], "Mn3": [2.56, -2.56], "Nb": [0.03, -0.03], "O2": [0.07, -0.07], "O3": [0.04, -0.04], "O5": [0.04, -0.04], "O6": [0.04, -0.04]}, "list_of_orders": [{"order": "the ground state's order (spins opposed in all of the Mn1–Mn3 pairs at 2.83 Å, none of the Mn2–Mn3 pairs at 2.85 Å, half at 2.91 Å and none at 4.83 Å)", "energy_meV_per_magnetic_atom": -5.5}, {"order": "spins opposed in all of the Mn1–Mn3 pairs at 2.83 Å, all of the Mn2–Mn3 pairs at 2.85 Å, none at 2.91 Å and all at 4.83 Å", "energy_meV_per_magnetic_atom": -2.9}, {"order": "spins opposed in all of the Mn1–Mn3 pairs at 2.83 Å, none of the Mn2–Mn3 pairs at 2.85 Å, none at 2.91 Å and none at 4.83 Å", "energy_meV_per_magnetic_atom": -2.0}, {"order": "parallel spins", "energy_meV_per_magnetic_atom": 0}]}, "structure": {"cell": {"a": 5.881, "b": 9.875, "c": 9.25, "beta": 92.34}, "sites": [["Mn", "4a", 0, 0.0824, 0], ["Mn", "4a", 0.002, 0.4165, 0.5008], ["Mn", "4a", 0.255, 0.1712, 0.5026], ["Nb", "4a", 0.2453, 0.3386, 0.7839], ["O", "4a", 0.0037, 0.0852, 0.3838], ["O", "4a", 0.0328, 0.2563, 0.6139], ["O", "4a", 0.2203, 0.4825, 0.6299], ["O", "4a", 0.2439, 0.3355, 0.3989], ["O", "4a", 0.2575, 0.0017, 0.0954], ["O", "4a", 0.2672, 0.1692, 0.8778], ["O", "4a", 0.4627, 0.259, 0.6234], ["O", "4a", 0.4946, 0.0878, 0.3928]], "relaxed_in": "r²SCAN+U (U = 1.7 eV on Mn)", "starting_structure": "a calculated one from the Materials Project"}, "ground_state": {"method": "r²SCAN+U", "program": "dft", "energy_above_hull_meV_per_atom": 82}, "notes_on_the_results": {"notes": ["By their coarse meshes of k-points, the list's energies can be several meV off.", "Spins are opposed in all of the Mn1–Mn3 pairs at 2.83 Å and in none of the Mn2–Mn3 pairs at 2.84 Å.", "This is the lowest state found from 32 collinear starts. The list's distances and energies, per Mn, are from rougher runs with fewer k-points, on the structure relaxed from parallel spins. With the two compared states relaxed and with the full k-points, this state lies 8.4 meV per Mn below parallel spins. The list leaves out further states, from −0.8 up.", "The electrons with a U may settle in several states, and this is the lowest that a search found in this cell."]}}